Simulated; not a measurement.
{"formula": "HgCdIn2I4", "space_group": "C2/m", "property": "spin–orbit splittings at the band edges", "method": {"name": "r²SCAN with spin–orbit coupling", "program": "dft", "known_error": "In our tests on 11 semiconductors with no atom heavier than tellurium, r²SCAN's split-off energies were typically 5% under the measured ones (in Carrier and Wei, arXiv:cond-mat/0403409), while its gaps are usually too narrow, and its spin splittings have had only one test against measurement (Sakano et al., arXiv:1205.3005)."}, "notes": ["The bands, and so the gap, were made self-consistent with spin–orbit coupling, with no atom moved.", "The crystal has an inversion, which with time reversal keeps every level twofold, so no band's spins are split.", "Coordinates of k are in the reciprocal axes of the conventional cell."], "caution": "The crystal's structure or ground state is in some doubt; see the notes after the results.", "values": {"r²SCAN_gap_without_the_coupling_eV": 1.1, "r²SCAN_gap_with_the_coupling_eV": 1.01, "valence_top_at": "zone-boundary point k = (0, 0, 0.5)", "conduction_bottom_at": "zone-boundary point k = (0.5, 0.5, −0.5)", "valence_spin_splitting_meV": 0, "valence_spin_splitting_coefficient_α_eV_Å": 0, "conduction_spin_splitting_meV": 0, "conduction_spin_splitting_coefficient_α_eV_Å": 0}, "structure": {"cell": {"a": 13.864, "b": 4.482, "c": 9.854, "beta": 115.26}, "sites": [["Hg", "2a", 0, 0, 0], ["Cd", "2d", 0, 0.5, 0.5], ["In", "4i", 0.3243, 0, 0.8061], ["I", "4i", 0.1218, 0, 0.439], ["I", "4i", 0.3454, 0, 0.1821]], "relaxed_in": "r²SCAN+rVV10", "starting_structure": "a calculated one from the Alexandria database"}, "ground_state": {"method": "r²SCAN+rVV10", "program": "dft", "energy_above_hull_meV_per_atom": 23, "magnetic_order": "none"}, "notes_on_the_results": {"notes": ["Without the coupling, neither edge is a threefold level that lies clear of the other bands, so no split-off energy is given.", "The remaining notes are on the crystal's structure and ground state.", "At its size, the gap in r²SCAN+rVV10 is typically 20 to 40% too narrow, by our tests, and can be under half the real one."]}, "run_times": {"this_property": ["r²SCAN single point, 2 runs (8 atoms): 9 s (36 k-points) and 16 s (144 k-points) on 4 vCPUs (Intel Xeon).", "r²SCAN single point with band energies, 3 runs (8 atoms, 36 k-points): from 14 s (bands at 22 k-points) to 29 s (bands at 86 k-points) on 4 vCPUs (Intel Xeon), summing to 63 s.", "r²SCAN+SOC single point with band energies (8 atoms, 36 k-points, with a search for the band edges over many further k-points): 15 s on 16 vCPUs (Intel Xeon).", "Together these used 9.9 vCPU-minutes."]}}